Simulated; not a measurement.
{"step": "AlH(CH3)2* + CuCl* → AlH(CH3)2Cl* + Cu*", "face": "θ-CuAl₂(001)", "about": "Part of a network of reactions for the thermal atomic layer deposition of CuAl2 on itself. The slab was cut from the crystal at rev-vdW-DF2's lattice (a = 6.044, c = 4.870 Å), and is 7.1 Å thick, with its lowest 55% of atoms held and Al outermost. In rev-vdW-DF2 it had the lowest surface energy of 29 endings of 9 low-index faces that aren't polar, each in its smallest cell, at chemical potentials midway between those of the film's equilibria with its two neighbouring solids. In rev-vdW-DF2's tests of this slab with Cl, CO and an adatom, a finer k-mesh than the energies' moved an energy of adsorption by up to 0.07 eV (5.8%), a wider cell (where the site was the same) by 0.02 eV (1.8%), and more held layers by 0.10 eV (8.0%), where the percentages are of those energies' mean size. The film is taken to be this form of the crystal, though it may grow in another, or be amorphous.", "method": "Plane-wave PAW DFT in our DFT code. rev-vdW-DF2 made the structures and vibrations, from starts that learned potentials proposed, and r²SCAN+rVV10, optB88-vdW and RPBE are single points on those structures. optB88-vdW is close kin to rev-vdW-DF2, so their agreement shows little, and RPBE has no dispersion, so it binds large fragments too weakly. A star marks what is adsorbed. Each fragment is alone in its cell on a clean face, where a film that grows is crowded and rough. Energies are electronic, with no zero-point energy unless they say so. The slab is Al64Cu24, with its lowest 48 atoms held, in a cell of 1.46 nm² by 25 Å, with a dipole correction. Its k-mesh is 3×3 for structures and 3×3 for energies, which are extrapolated from a Gaussian smearing of 0.2 eV. Each energy had a search for lower electronic states. rev-vdW-DF2's also tested for a magnet, and the other methods have spin only where it found one. Wavenumbers are with the slab held still, so by the reduced mass the stretch of a bond to one of its atoms is too low, by up to about half where that atom is much the lighter. Reactants and products are each at their lowest found, and apart, from runs that aren't among those timed here. For a metal complex that any cycle doses, a whole silane, H2, O2, O3 and N2O, that is only among the forms in which it lands from the gas. Atoms count as bonded within 1.22 times the sum of their covalent radii plus 0.1 Å, and hollows of different stacking aren't told apart.", "search": "The learned potential PET-MAD began 18 scans and 40 guesses with the bonds half made, and refined the lowest, which it also tried at 24 other places. Another learned potential climbed from 32 copies of the lowest tops. DFT tried 3 of the lowest paths, and a lower one may exist. Moves between sites and conformers are taken to be faster than the step. One calculator jumped between all these structures, which is the likely cause of any warning on its trajectory's energy.", "known_errors": ["Against 15 barriers of small molecules on Ru, Rh, Ir and NiAl, derived from measurements (three are those of functionals that match molecular beams, one of them RPBE), the mean absolute error was 0.41 eV (46% of the mean size) in rev-vdW-DF2, 0.50 (55%) in r²SCAN+rVV10, 0.35 (39%) in optB88-vdW and 0.16 (18%) in RPBE. On average rev-vdW-DF2 put the 7 from the gas 0.56 eV (77%) too low, the 5 splittings on the surface 0.29 eV (31%) too low and the 3 recombinations 0.28 eV (22%) too high. In rev-vdW-DF2, 29 differences between them of over 0.2 eV (0.87 on average) were 58% off, and 86% had the right sign. So rev-vdW-DF2 missed our pass mark (0.2 eV and 25%, with differences under 50% off and 85% right in sign). RPBE met it. Trends between faces are barely tested. No measured case had a halogen, a precursor or a large ligand, or was on Mo or a silicide.", "In all 26 whole reactions that were checked against tabulated enthalpies (of metal halides, carbonyls and RuO₄), all four methods put the way from the gaseous precursor to the film too far uphill, by a mean 1.6 to 1.9 eV a molecule (47% to 57% of the mean size). Their spread doesn't show this error, and how it's shared among the steps is unknown.", "A random 162 steps were searched again on PET-MAD alone, about three times as hard and from another seed. In rev-vdW-DF2 its top was over 0.1 eV lower (about 14% of a typical barrier) in 24, and that much higher in 11. Only 10 of the lower ones were converged saddles that lead to the products, and those were at most 0.5 eV lower.", "As a test of the program alone, VASP made r²SCAN+rVV10 single points on the same structures for 1099 steps of smaller fragments without spin. Its barriers differed from our DFT code's by a mean 0.004 eV (0.6% of their mean size), and by at most 0.03."], "outcome": "On the lowest proposed path DFT found no saddle, and its start relaxed straight to the products. The top is no stationary point: DFT relaxed it with its reacting coordinates held where PET-MAD's path was highest, and with springs on any other bond within the adsorbate that was about to part.", "top_above_the_reactants_eV": {"r²SCAN+rVV10": 0.12, "RPBE": 0.55}, "reaction_energy_eV": {"rev-vdW-DF2": -0.09, "r²SCAN+rVV10": -0.18, "optB88-vdW": -0.15, "RPBE": 0.09, "range": "0.27 eV, 212% of their mean size (0.09 eV without RPBE)", "signs": "differ, but only by RPBE's"}, "rates": {"about": "By transition-state theory, at kT/h over the highest in free energy of the top and the two sides, with no tunnelling, diffusion or count of equivalent paths. Where two fragments meet, a constant is per site, and is to be multiplied by both coverages. The adsorbate's atoms vibrate harmonically on a rigid slab, with imaginary modes and those under 50 cm⁻¹ raised to that, which understates the entropy of what is loosely bound.", "°C": [200, 300, 400], "forward": {"rev-vdW-DF2_zero_point_change_to_the_top_eV": 0.0, "rev-vdW-DF2_prefactor_over_the_top_at_300_°C_per_s": "5.0e+11", "log10_rate_constant_per_s": {"rev-vdW-DF2": [8.2, 8.8, 9.2], "r²SCAN+rVV10": [10.4, 10.6, 10.8], "optB88-vdW": [8.2, 8.8, 9.2], "RPBE": [5.8, 6.9, 7.6], "range": [4.6, 3.7, 3.2], "range_without_RPBE": [2.2, 1.8, 1.6]}}, "backward": {"rev-vdW-DF2_zero_point_change_to_the_top_eV": -0.01, "rev-vdW-DF2_prefactor_over_the_top_at_300_°C_per_s": "7.9e+11", "log10_rate_constant_per_s": {"rev-vdW-DF2": [7.5, 8.2, 8.8], "r²SCAN+rVV10": [8.8, 9.3, 9.7], "optB88-vdW": [6.8, 7.7, 8.3], "RPBE": [7.0, 7.9, 8.5], "range": [2.0, 1.6, 1.4], "range_without_RPBE": [2.0, 1.6, 1.4]}}}, "in_rev-vdW-DF2": {"apart": {"AlH(CH3)2*": "Al to 3 Al; H to 1 Al", "CuCl*": "Cu to 4 Al and 1 Cu; Cl to 1 Al", "AlH(CH3)2Cl*": "Al to 3 Al; Cl to 1 Al; H to 1 Al", "Cu*": "Cu to 4 Al and 2 Cu"}, "along_the_path": {"top": {"eV_against_the_top_on_the_structures_mesh": 0.0, "parting_Cu11–Cl12_Å": 2.66, "forming_Al1–Cl12_Å": 3.64, "bonded": "Al to 3 Al; C to 1 Al; H to 1 Al; Cu to 4 Al and 2 Cu; Cl to 1 Al"}, "after": {"eV_against_the_top_on_the_structures_mesh": -0.32, "parting_Cu11–Cl12_Å": 3.82, "forming_Al1–Cl12_Å": 2.7, "bonded": "Al to 3 Al; C to 1 Al; H to 1 Al; Cu to 5 Al and 2 Cu; Cl to 1 Al"}}, "at_the_top": {"bonds_to_the_slab_Å": {"Al1–Al(s)": [2.65, 2.72, 2.95], "C2–Al(s)": [2.35], "H10–Al(s)": [1.74], "Cu11–Al(s)": [2.38, 2.38, 2.4, 2.62], "Cu11–Cu(s)": [2.53, 2.58], "Cl12–Al(s)": [2.24]}, "own_bonds_Å": {"Al1–C2": 2.07, "Al1–C6": 1.96, "Al1–H10": 1.73, "Cu11–Cl12": 2.66}, "bader_charge_e": "not given, as its basins were doubtful", "work_function_eV": {"clean": 4.06, "with_it": 4.11}, "d_band_centre_of_the_bonded_atoms_when_clean_eV": -3.8, "largest_move_of_a_slab_atom_Å": 0.71, "wavenumbers_cm-1": "29 56 66 82 91 95 117 138 147 153 177 180 184 242 256 478 539 570 621 635 648 683 1076 1165 1212 1360 1382 1396 1403 1502 2841 2926 2933 2992 3008 3024", "structure_Å": "Al1 0.00 0.00 2.18; C2 1.05 1.73 2.58; H3 1.50 2.63 2.10; H4 0.32 2.17 3.29; H5 1.90 1.30 3.14; C6 -0.96 -0.68 3.75; H7 -1.26 -1.73 3.60; H8 -1.87 -0.09 3.95; H9 -0.32 -0.63 4.65; H10 1.30 -1.11 1.88; Cu11 -4.30 2.67 0.35; Cl12 -2.59 2.55 2.38; Al(s) -1.23 -0.33 -0.13; Al(s) 0.84 1.70 0.24; Al(s) 1.64 -1.45 0.21; Al(s) -4.27 2.63 -2.27; Cu(s) -3.40 0.61 -0.92; Cu(s) -6.33 3.51 -0.92; Al(s) -1.92 2.36 0.26; Al(s) -5.91 0.96 -0.04; Al(s) -4.59 5.03 0.31"}}, "notes": ["Another path has a saddle in rev-vdW-DF2, at +0.18 eV from this top."], "doubts": ["Some of these results are doubtful; see the notes after them."], "notes_on_the_results": {"doubts": ["Cu* moves distant atoms of the slab by up to 0.63 Å, so its energy may include a change of the face itself."]}, "run_times": ["a search for a fragment's poses with the learned potential PET-MAD (98 atoms): 1,267 s on 16 vCPUs (AMD EPYC).", "a search for a step's saddles with the learned potential PET-MAD (100 atoms): 1,434 s on 16 vCPUs (AMD EPYC).", "rev-vdW-DF2 search for a saddle and its ends in our DFT code, with the learned potential PET-MAD choosing the steps, 2 runs (100 atoms): 1,200 to 1,968 s each on 16 vCPUs (AMD EPYC).", "rev-vdW-DF2 relaxation of a slab in our DFT code (88 atoms): 45 s on 16 vCPUs (AMD EPYC).", "rev-vdW-DF2 single point on a slab in our DFT code, with a search for lower electronic states, 3 runs (88 to 100 atoms): 29 to 347 s each on 16 vCPUs (AMD EPYC).", "r²SCAN+rVV10 single point on a slab in our DFT code, with a search for lower electronic states, 2 runs (88 to 100 atoms): 112 to 179 s each on 16 vCPUs (AMD EPYC).", "optB88-vdW single point on a slab in our DFT code, with a search for lower electronic states, 2 runs (88 to 100 atoms): 32 to 60 s each on 16 vCPUs (AMD EPYC).", "RPBE single point on a slab in our DFT code, with a search for lower electronic states, 2 runs (88 to 100 atoms): 34 to 51 s each on 16 vCPUs (AMD EPYC).", "searches for saddles and their ends with a learned potential, and not DFT (100 atoms): 36 s on one shared H100.", "rev-vdW-DF2 force constants of an adsorbate by finite differences in our DFT code, 2 runs (100 atoms): 1,030 to 1,286 s each on 16 vCPUs (AMD EPYC)."]}